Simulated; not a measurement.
{"formula": "Sr2GaSi", "space_group": "P2_1/m", "property": "orbital make-up of the electronic states", "method": {"name": "r²SCAN, with Löwdin's projections of the states", "program": "our DFT code", "known_error": "In our tests on 61 crystals, our DFT code and VASP agreed within 0.05 eV on a centre and 1 point on a share nine times in ten, but another choice of orbitals often changes a share by 10 to 60% of itself, and typically moves a centre by 0.1 eV, or by 0.3 for an early metal's d and 0.7 for a metal's p."}, "notes": ["Our DFT code projects the states on free atoms' orbitals, made orthogonal by Löwdin's method, and our own script averages over energy, so counts and shares are approximate.", "A shell's centre is the mean energy of the middle 80% of its filled states, over all its element's atoms, and its marks are the means around their 10% and 90% points. Its count includes its share of the bonds, so a formally empty shell has one too.", "Energies are from the Fermi level, and states are counted down to −17 eV. A shell may have gaps between its marks, so its centre is a mean and needn't be a level. Weight in a distant band can pull a mark far out, and the centre too.", "Densities of states are of both spins, and are converged to about 5%, except beside narrow peaks and in dips. Those at the Fermi level are averaged over about 0.1 eV, so beside a steep edge they take in its tail.", "The rest of the states lies in shells that aren't named, such as most elements' outer s, or in no orbital, as between the atoms. Most metals' empty p shells aren't projected on, so their neighbours' counts and shares take in part of that weight.", "The empty d shell of Sr is projected on for the shares, and not for the counts.", "The d shell of Sr is wide enough to take in part of the neighbours' states, so its weight at the Fermi level can be too high."], "caution": "The crystal's structure or ground state is in some doubt; see the notes after the results.", "values": {"filled_shells": {"Ga 4s": {"electrons_per_atom": 1.4, "centre_eV": -5.82, "lower_mark_eV": -8.4, "upper_mark_eV": -2.5}, "Ga 4p": {"electrons_per_atom": 2.9, "centre_eV": -1.53, "lower_mark_eV": -5.6, "upper_mark_eV": -0.1}, "Si 3p": {"electrons_per_atom": 3.6, "centre_eV": -1.77, "lower_mark_eV": -4.6, "upper_mark_eV": -0.6}}, "states_at_the_fermi_level_per_eV_per_atom": 0.52, "mean_states_per_eV_per_atom_in_ranges_from_the_fermi_level": {"−1.5 to 0 eV": 0.67, "−0.3 to 0 eV": 0.81, "0 to 0.3 eV": 0.32, "0 to 1.5 eV": 0.46}, "shares_at_the_fermi_level_percent": {"Sr 4d": 45, "Ga 4p": 35, "Si 3p": 14, "the rest": 5}, "states_at_the_fermi_level_per_eV_per_atom_of_its_element": {"Sr 4d": 0.47, "Ga 4s": 0.01, "Ga 4p": 0.73, "Si 3p": 0.29}}, "structure": {"cell": {"a": 6.346, "b": 4.211, "c": 9.236, "beta": 107.55}, "sites": [["Sr", "2e", 0.2071, 0.25, 0.4286], ["Sr", "2e", 0.713, 0.25, 0.9312], ["Ga", "2e", 0.6545, 0.25, 0.2808], ["Si", "2e", 0.1579, 0.25, 0.7815]], "relaxed_in": "r²SCAN", "starting_structure": "a calculated one from the Alexandria database"}, "ground_state": {"method": "r²SCAN", "program": "our DFT code", "energy_above_hull_meV_per_atom": 12, "magnetic_order": "none"}, "notes_on_the_results": {"notes": ["Within 1.5 eV of the Fermi level the density of states, per eV and atom and averaged over about 0.1 eV, is highest (0.88) at −1.10 eV. It stays above half of that from −2.53 to −0.53 eV, which reaches beyond those 1.5 eV. Within 1.5 eV of the Fermi level it is lowest (0.23) at +0.35 eV.", "The remaining notes are on the crystal's structure and ground state.", "Another structure of this formula, one from the Materials Project in space group Amm2, lies 9 meV per atom below the crystal."]}, "run_times": {"this_property": ["Our DFT code, r²SCAN single point with density of states, 2 runs (8 atoms, 216 k-points, 1,408-point k-mesh for the density of states): 34 to 36 s each on 16 vCPUs (AMD EPYC).", "Of these, the runs added for the analysis of the shells (methods run: r²SCAN) used 9.6 vCPU-minutes.", "Of these, the runs added for the analysis of the Fermi level (methods run: r²SCAN) used 9.1 vCPU-minutes.", "A calculation may also rest on runs that weren't added for it."]}}